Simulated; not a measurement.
{"formula": "Ru", "space_group": "P6_3/mmc", "property": "dilute substitutional solute", "of": {"solute": "Sn"}, "method": {"name": "r²SCAN supercell, relaxed in a fixed cell and corrected for its strain", "program": "dft", "known_error": "In pure non-magnetic metals, plain r²SCAN missed 22 measured heats of solution by 0.13 eV on average and up to 0.5, 32 changes of volume by 0.6 Å³ and up to 3.8, with transition metals' the worst, and 18 bindings with a vacancy by 0.07 eV and up to 0.2, and all three heats at saturation were 0.3 to 0.7 eV too high."}, "notes": ["One atom of Sn took the place of one of Ru in a supercell of 48 atoms that repeats every 9.4 Å, and the atoms were relaxed in the fixed cell.", "No site between the atoms was calculated. Each relaxation kept its starting symmetry, so a lower form with less would have been missed. Zero-point motion and the entropy of vibrations are left out."], "structure": {"cell": {"a": 2.704, "c": 4.261}, "sites": [["Ru", "2c", "1/3", "2/3", 0.25]], "relaxed_in": "r²SCAN", "starting_structure": "a measured one from the Crystallography Open Database"}, "values": {"replaces": "Ru", "heat_of_solution_from_its_element_eV": 0.82, "heat_of_solution_at_saturation_eV": 1.07, "change_of_volume_Å3_per_solute_atom": 6.0, "strongest_binding_with_a_neighbouring_vacancy_eV": 0.59}, "ground_state": {"method": "r²SCAN", "program": "dft", "energy_above_hull_meV_per_atom": 0, "magnetic_order": "none"}, "notes_on_the_results": {"notes": ["Its heat of solution is 0.82 eV, counted from grey Sn (space group Fd-3m). At saturation the heat is 1.07 eV, with a chemical potential, counted from the element at 0 K, of −0.25 eV for Sn, in equilibrium with solid Ru₂Sn₃ from the Materials Project. The higher that is, the less dissolves. r²SCAN puts grey tin about 0.1 eV too low beside the metal, which raises a heat that is counted from it.", "Relaxing moves the nearest atoms: 12 Ru by 0.06 Å outwards on average. By the cell's stress and the host's bulk modulus, each atom of Sn would swell the crystal by 6.0 Å³, or 45% of a mean atom's volume. For the fixed cell's strain, 0.04 eV has been taken off its energy there. No moment was put on the solute.", "Its binding energy with a vacancy of Ru at 2.64 Å is 0.59 eV, so they attract. There the Sn moves 0.18 Å towards the empty site. With other neighbours it is 0.58 eV for Ru at 2.70 Å. Each is counted from the solute and the vacancy in cells of their own, with every cell corrected for its strain."]}, "run_times": {"this_property": ["Choice of a supercell: 3 s on 16 vCPUs (AMD EPYC).", "r²SCAN single point, 3 runs (2 atoms, 5,184 k-points): 7 to 11 s each on 4 vCPUs (AMD EPYC), summing to 25 s.", "r²SCAN single point, 8 runs: from 49 s (48 atoms, 3×3×3 k-mesh, spin-polarised) to 4.0 min (47 atoms, 6×6×6 k-mesh) on 16 vCPUs (AMD EPYC), summing to 16 min.", "r²SCAN relaxation in a fixed cell, 8 runs (3×3×3 k-mesh): from 27 s (48 atoms, 5 steps) to 74 s (47 atoms, 5 steps) on 16 vCPUs (AMD EPYC), summing to 6.3 min.", "Together these used 6.1 vCPU-hours.", "Its runs, timed or not, include those on the perfect crystal, but not any shared ones behind its elements' energies and its competing phases."]}}